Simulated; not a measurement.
{"formula": "Ca3Mg7Sn4", "space_group": "C2/m", "property": "Bader charges", "method": {"name": "r²SCAN, with Bader's analysis of the density", "program": "our DFT code", "known_error": "In our tests on over 100 crystals, our DFT code's and VASP's mean charges of an element differed by 0.01 e in the median, and by about 0.3 e at most, in perchlorates, where our DFT code's match a calculation with all the electrons."}, "notes": ["Sites are numbered by element in the order of the structure's list, and are given only where an element's atoms differ by 0.05 e or more.", "A Bader charge is not an oxidation state: in a salt it's usually smaller, and in an alloy it also counts how the atoms share the space.", "Our own script averages the atoms' charges, and gives any maximum of the density on a bond between two like atoms of a non-metal or metalloid to those atoms.", "Electrons between the atoms, as in an electride, count as an atom's unless the density has a maximum there.", "The values leave out spin–orbit coupling."], "structure": {"cell": {"a": 17.497, "b": 4.621, "c": 10.842, "beta": 124.5}, "sites": [["Ca", "2a", 0, 0, 0], ["Ca", "4i", 0.3042, 0, 0.2972], ["Mg", "2c", 0, 0, 0.5], ["Mg", "4i", 0.163, 0, 0.4329], ["Mg", "4i", 0.3195, 0, 0.9801], ["Mg", "4i", 0.4889, 0, 0.6899], ["Sn", "4i", 0.1171, 0, 0.8314], ["Sn", "4i", 0.344, 0, 0.7392]], "relaxed_in": "r²SCAN", "starting_structure": "a calculated one from the Alexandria database"}, "values": {"mean_charges_e": {"Ca": 1.36, "Mg": 1.11, "Sn": -2.96}, "charges_of_unlike_sites_e": {"Ca1": 1.42, "Ca2": 1.33, "Mg1": 0.7, "Mg2": 1.0, "Mg3": 1.44, "Mg4": 1.1, "Sn1": -3.04, "Sn2": -2.89}, "mean_basin_volumes_Å3": {"Ca": 16.3, "Mg": 12.3, "Sn": 56.5}}, "ground_state": {"method": "r²SCAN", "program": "our DFT code", "energy_above_hull_meV_per_atom": 52, "magnetic_order": "none"}, "run_times": {"this_property": ["Our DFT code, r²SCAN single point with Bader charges (14 atoms, 288 k-points): 39 s on 16 vCPUs (Intel Xeon)."]}}